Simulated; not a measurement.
{"formula": "Nb2O5", "space_group": "C2/c", "property": "refractive index and optical absorption", "method": {"name": "r²SCAN by independent particles, moved to HSE06's gap, without excitons, local fields, phonons or spin–orbit coupling", "program": "dft", "known_error": "In our tests on 54 crystals with direct gaps over 1.2 eV, it missed the refractive index measured below the gap by 3% on average, while Abbe numbers were about a quarter too high, and absorption near the edge was often only half the measured."}, "notes": ["The onsets share the error of HSE06's gap. In our tests on 35 oxides of early transition metals to which it gave over 4 eV, HSE06's gap was always wider than the measured one, mostly an edge of absorption, by 1.0 eV on average.", "Coordinates of k are in the reciprocal axes of the conventional cell.", "The remaining notes are on the crystal's structure and ground state.", "In a wide-gap oxide of Ti, V, Nb, Ta, Mo or W, the gap in r²SCAN is typically 0 to 15% below the measured edge of absorption, by our tests."], "structure": {"cell": {"a": 12.795, "b": 4.893, "c": 5.578, "beta": 104.56}, "sites": [["Nb", "8f", 0.1403, 0.2423, 0.251], ["O", "4e", 0, 0.1057, 0.25], ["O", "8f", 0.1099, 0.4453, 0.9733], ["O", "8f", 0.2055, 0.07, 0.628]], "relaxed_in": "r²SCAN", "starting_structure": "a measured one from the Crystallography Open Database"}, "values": {"refractive_index_at_long_wavelengths": 2.3, "electronic_permittivity": 5.29, "refractive_index_at_589_nm": 2.38, "refractive_index_at_589_nm_by_polarisation": {"at 52° from a": 2.28, "along b": 2.38, "at 37° from c": 2.49}, "birefringence_at_long_wavelengths": 0.18, "birefringence_at_589_nm": 0.213, "abbe_number": 22, "onset_of_direct_absorption_at_1_per_μm_eV": 4.3, "onset_above_band_gap_eV": 0.23, "onset_of_direct_absorption_at_10_per_μm_eV": 4.53, "direct_absorption_at_589_nm_per_μm": 0, "efficiency_of_an_ideal_solar_cell_0.5_μm_thick_by_direct_absorption_percent": 0.0}, "measured": ["Measured: refractive index 2.64 (B, at 632.8 nm)."], "ground_state": {"method": "r²SCAN", "program": "dft", "energy_above_hull_meV_per_atom": 0, "magnetic_order": "none"}, "notes_on_the_results": {"notes": ["Every transition is moved up by 1.03 eV, which makes the least direct gap 4.22 eV, as in HSE06. The band gap in HSE06 is 4.07 eV, and without phonons nothing is absorbed between the two.", "The transition across r²SCAN's least direct gap, at a point near k = (0.78, 0, −0.25), is weak: its Kane energy 2|p|²/m is 0.08 eV, as a mean over polarisations. The first transition at that point whose mean Kane energy is 1 eV or more lies 1.85 eV higher.", "Some polarisation reaches 1 per μm at 4.25 eV, and at 4.48 eV all of them do, a spread of 0.23 eV.", "Up to 11 eV, the mean ε₂, smoothed, has peaks of 9.2 at 6.0 eV and 5.3 at 9.7 eV."]}, "run_times": {"this_property": ["HSE06 single point with band energies (14 atoms, 36 k-points, bands at 5 k-points): 38 s on 16 vCPUs (Intel Xeon).", "r²SCAN single point with independent-particle optics, 2 runs (14 atoms, 100 k-points): 14 s (1 k-point for the optics, 42 empty bands) and 5.8 min (59 empty bands) on 4 vCPUs (Intel Xeon).", "Together these used 34 vCPU-minutes."]}}